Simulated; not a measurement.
{"property": "segregation of a dopant, solute or vacancy to a planar fault", "host": "Os", "host_structure": "hcp", "fault": "I2 stacking fault on (0 0 0 1)", "guest": "Cu on a site of Os", "series": ["Guests on sites of Os at the I2 stacking fault on (0 0 0 1) in hcp Os"], "definition": "A segregation energy is that of the cell with the guest at a site, less that with it at the reference, 11.9 Å from the fault's middle. A negative one means that the fault binds the guest.", "method": "r²SCAN, with plane waves and PAW, in a fixed periodic cell of 144 sites, in which the faults lie 26 Å apart and the guest 9.5 Å from its images. The learned potential PET-MAD, which knows no charge, relaxed 15 starts, with the guest or its neighbours pushed off each site. r²SCAN relaxed every atom, from each ideal site, keeping each start's symmetry. The plane waves faded out smoothly about a cutoff of 540 eV, with Gaussian smearing of 0.2 eV, and energies are taken to zero width. It was relaxed on 4×4×1 k-points, and its energy is on 7×7×2. The DFT code's search for lower electronic states ran on each final structure, on the coarser mesh, and included magnetic ones. PBEsol and RPBE repeated the main sites as single points on r²SCAN's structures, at 360 and 360 eV. The structures were scaled by 0.997 for PBEsol and 1.010 for RPBE, which brings the pure host to that functional's own volume. There is no spin–orbit coupling, and no vibration or temperature. Neighbours are listed out to 3.26 Å, or to 1.22 times the nearest one's distance if that is more.", "known_errors": "No segregation energy has been checked directly. The changes that they imply in an intrinsic fault's energy missed their check against four measured alloys of Cu and Ag, with 5 to 10% of solute: all fell, as measured, but the median error was 75% (8 mJ/m²), and the three of Cu fell too far. Wider or longer cells, or denser k-meshes, moved the energies of ten substitutional solutes in nonmagnetic elemental metals by 0.005 eV (5%) on average, and at most by 0.02. Larger cells weren't tried in compounds. A search with three times the starts and no symmetry changed one of 13 cases drawn at random, none of them an interstitial, by over 0.01 eV. That was Ni in TiN, by 0.06, which can leave its site in several directions. A metal's expansion is an estimate, corrected by the finer mesh's stress and a guessed stiffness, and can differ by 0.05 Å from its relaxed structure's.", "doubts": ["Some of these results are doubtful; see the notes after them."], "segregation_energy_on_the_site_nearest_the_fault's_middle_eV": {"r2SCAN": -0.449, "PBEsol": -0.418, "RPBE": -0.434}, "agreement": "The methods agree on the sign. They span 0.031, or 7% of their mean size.", "sites": [{"height_ang": -1.13, "segregation_energy_eV": {"r2SCAN": -0.449, "PBEsol": -0.418, "RPBE": -0.434}, "r2SCAN": {"without_the_guest": {"stacking": "cubic", "neighbours_ang": "3 Os at 2.678, 6 Os at 2.738, 3 Os at 2.753", "bader_charge_e": -0.02}, "neighbours_ang": "3 Os at 2.707, 2 Os at 2.744, 1 Os at 2.749, 4 Os at 2.778, 2 Os at 2.783", "move_off_the_site_ang": 0.04, "bader_charge_e": 0.21, "segregation_on_the_coarser_mesh_eV": -0.481}}, {"height_ang": -3.29, "segregation_energy_eV": {"r2SCAN": -0.093, "PBEsol": -0.085, "RPBE": -0.089}, "r2SCAN": {"without_the_guest": {"stacking": "hexagonal", "neighbours_ang": "3 Os at 2.661, 3 Os at 2.678, 6 Os at 2.738", "bader_charge_e": 0.02}, "neighbours_ang": "3 Os at 2.696, 3 Os at 2.720, 6 Os at 2.733", "move_off_the_site_ang": 0.02, "bader_charge_e": 0.21, "segregation_on_the_coarser_mesh_eV": -0.1}}, {"height_ang": -5.43, "segregation_energy_eV": {"r2SCAN": 0.059}, "r2SCAN": {"without_the_guest": {"stacking": "hexagonal", "neighbours_ang": "3 Os at 2.661, 3 Os at 2.684, 6 Os at 2.738", "bader_charge_e": 0.0}, "neighbours_ang": "6 Os at 2.680, 6 Os at 2.742", "move_off_the_site_ang": 0.02, "bader_charge_e": 0.21, "segregation_on_the_coarser_mesh_eV": 0.044}}, {"height_ang": -9.76, "segregation_energy_eV": {"r2SCAN": -0.059}, "r2SCAN": {"without_the_guest": {"stacking": "hexagonal", "neighbours_ang": "6 Os at 2.675, 6 Os at 2.738", "bader_charge_e": 0.0}, "neighbours_ang": "6 Os at 2.689, 6 Os at 2.740", "move_off_the_site_ang": 0.0, "bader_charge_e": 0.21, "segregation_on_the_coarser_mesh_eV": -0.059}}, {"height_ang": -11.91, "role": "the reference", "stands_at_eV": 0.0, "r2SCAN": {"without_the_guest": {"stacking": "hexagonal", "neighbours_ang": "3 Os at 2.673, 3 Os at 2.678, 6 Os at 2.738", "bader_charge_e": 0.0}, "neighbours_ang": "6 Os at 2.687, 6 Os at 2.743", "move_off_the_site_ang": 0.0, "bader_charge_e": 0.21}}], "change_in_the_fault's_energy_for_each_percent_of_those_sites_mJ_per_m2": {"about": "It's an estimate for dilute guests spread at random, with no segregation. One part sums the energies on the 6 atomic planes of Os nearest the fault, and is uncertain by about 8.7, from the reference alone. The other is from the fault's own stress, as each per cent changes the lattice by −0.034%, taken as alike along all axes.", "r2SCAN": -25.6, "its_parts": {"from_the_sites": -23.9, "from_the_lattice": -1.7}}, "relaxation_volume_at_the_reference_from_the_cell's_pressure_r2SCAN_ang3": -1.4, "clean_fault_r2SCAN": {"energy_mJ_per_m2": 810, "expansion_along_the_normal_ang": 0.08, "volume_for_each_site_ang3": 14.06}, "perfect_crystal_r2SCAN": {"space_group": "P6_3/mmc (194)", "unstrained_cell_to_which_the_indices_refer": {"a_ang": 2.738, "b_ang": 2.738, "c_ang": 4.318, "alpha": 90.0, "beta": 90.0, "gamma": 120.0}, "bulk_modulus_at_fixed_shape_and_sites_GPa": 427}, "structures_r2SCAN": {"about": "The atoms are those nearest the guest, in Å from it, with z along the fault's normal.", "cell_ang": [[8.214, -4.743, 0.0], [0.0, 9.485, 0.0], [-1.369, -0.79, 25.987]], "at_a_height_of_-1.13_ang": ["Cu 0.000 0.000 0.000", "Os -1.355 -0.782 -2.209", "Os 0.003 1.568 -2.207", "Os 1.359 -0.781 -2.207", "Os 0.004 -1.610 2.222", "Os -1.392 0.808 2.222", "Os 1.402 0.809 2.221", "Os 1.374 2.413 -0.038", "Os 2.777 -0.017 -0.038", "Os 1.403 -2.398 -0.039", "Os -1.375 2.414 -0.039", "Os -1.406 -2.402 -0.038", "Os -2.783 -0.016 -0.038", "Os -2.715 -1.567 2.196", "Os 2.726 -1.568 2.194", "Os 0.005 3.145 2.194", "Os 0.002 -3.145 -2.194", "Os -2.722 1.574 -2.194", "Os 2.728 1.575 -2.195", "Os 0.001 0.001 -4.348", "Os 0.001 1.578 4.366", "Os 1.367 -0.788 4.366", "Os -1.365 -0.788 4.367", "Os -1.348 -3.937 2.213", "Os -4.083 0.801 2.213", "Os 1.360 -3.938 2.213", "Os -2.730 3.147 2.213", "Os -1.367 3.957 -2.210", "Os 2.743 -3.162 -2.210", "Os 4.114 -0.790 -2.211"], "at_the_reference": ["Cu 0.000 0.000 0.000", "Os 0.000 -1.568 -2.180", "Os -1.358 0.784 -2.180", "Os 1.360 0.785 2.180", "Os -0.001 -1.570 2.181", "Os -1.360 0.784 2.181", "Os 1.361 0.786 -2.180", "Os -1.372 -2.374 0.002", "Os -2.742 -0.001 0.002", "Os 1.371 2.376 0.002", "Os 2.743 -0.001 0.002", "Os 1.373 -2.375 0.002", "Os -1.370 2.376 0.002", "Os -2.730 -1.576 -2.150", "Os 2.731 -1.576 2.149", "Os 2.731 -1.576 -2.150", "Os 0.000 3.153 2.149", "Os 0.001 3.153 -2.150", "Os -2.731 -1.577 2.150", "Os 0.002 0.001 -4.311", "Os 0.001 0.000 4.312", "Os 1.368 -3.955 2.158", "Os -2.741 3.162 2.158", "Os -1.369 -3.956 2.159", "Os 1.370 -3.955 -2.159", "Os -4.110 0.793 2.159", "Os -2.740 3.164 -2.159", "Os 2.742 3.165 -2.159", "Os 4.112 0.792 -2.159", "Os -4.107 -2.371 0.003"]}, "notes_on_the_results": {"doubts": ["The two farthest sites differ by 0.059 eV, or 13% of the largest energy near the fault, so the reference is that uncertain."]}, "run_times": ["r²SCAN relaxation of the perfect crystal, in the DFT code (2 atoms): 24 s on 8 vCPUs (AMD EPYC).", "r²SCAN relaxation of a fault, with single points of it and of the perfect crystal, in the DFT code (12 atoms): 602 s on 16 vCPUs (AMD EPYC 9755).", "a search of a guest's sites and forms on the learned potential PET-MAD (144 atoms): 51 s on 16 vCPUs (Intel Xeon).", "r²SCAN runs of the wide cell without a guest, in the DFT code, 2 runs (144 atoms): 224 to 1,464 s each on 16 vCPUs (AMD EPYC 9755).", "r²SCAN relaxation and single point of a guest at one site, in the DFT code, 5 runs (144 atoms): 4,017 to 11,198 s each on 16 vCPUs (AMD EPYC, AMD EPYC 9755, Intel Xeon, Intel Xeon 6975P-C).", "PBEsol search for the perfect crystal's volume, in the DFT code (2 atoms): 12 s on 8 vCPUs (AMD EPYC).", "PBEsol single points on r²SCAN's structures, in the DFT code, 3 runs (144 atoms): 1,587 to 3,509 s each on 16 vCPUs (Intel Xeon, Intel Xeon 6975P-C).", "RPBE search for the perfect crystal's volume, in the DFT code (2 atoms): 15 s on 8 vCPUs (AMD EPYC).", "RPBE single points on r²SCAN's structures, in the DFT code, 3 runs (144 atoms): 2,752 to 3,806 s each on 16 vCPUs (Intel Xeon)."]}